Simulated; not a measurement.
{"formula": "GeSiO4", "space_group": "P3_121", "property": "point defect", "of": {"defect": "Cl on O's site", "site": ["O", "6c", 0.1254, 0.7195, 0.7867]}, "method": {"name": "r²SCAN supercell at one k-point, searched from several starting structures in PBEsol, relaxed in VASP, given its energies by single points in our DFT code, corrected for its size, and set against HSE06's band edges", "program": "VASP 6.6.1 for the supercells' structures, with our DFT code for their energies, our DFT code for the band edges and the permittivity, and pydefect 0.10.1 for the correction", "known_error": "Twenty donors' levels were 0.15 eV from measured ones on average, but the seven deeper than 0.1 eV were 0.4 off and the worst 1.4; formation energies were 0.5 eV off for Schottky and Frenkel pairs, nearly all in halides, and a like calculation of neutral oxygen vacancies was 0.8 eV off. All those tests but the oxygen vacancies' had VASP's energies for the supercells, and not our DFT code's. The cells weren't relaxed again in our DFT code, which would usually change the energies only slightly. A capture's relaxation and emission peak are more sensitive to that."}, "notes": ["Charges from +1 to −1 were calculated, in a supercell of 72 atoms whose images lie 9.9 Å apart. There, at one mean-value k-point, away from Γ, VASP relaxed eleven defect structures with PBEsol, and then, with r²SCAN, the best at each charge that the defect held. A relaxation stops, often at its first step in the second functional, once it is predicted to gain under 4 meV more in the first or 8 meV in the second, and that gain is counted. One that runs out of steps may have up to 50 meV left. The size correction (after Kumagai and Oba) uses a static permittivity of 5.1 to 5.3 by axis. Of two sites it is on the one that is lowest at a charge of +1, by 0.03 eV in PBEsol. Its other charges were started only there, and on another site its levels may differ.", "The remaining notes are on the crystal's structure and ground state.", "The gap in r²SCAN is typically 20 to 30% too narrow, by our tests."], "caution": "Some of these results are doubtful; see the notes after them.", "values": {"host_band_gap_eV": 6.5, "stable_charges": [1, 0, -1], "transition_levels": [{"charges": "+1/0", "above_valence_band_eV": 4.72, "below_conduction_band_eV": 1.79}, {"charges": "0/-1", "above_valence_band_eV": 5.03, "below_conduction_band_eV": 1.48}], "formation_energy_with_fermi_level_at_valence_band_top_eV": {"+1": -1.71, "0": 3.01, "-1": 8.03}, "formation_energy_with_fermi_level_in_mid_gap_eV": 1.54, "growth_for_these_energies": {"favours_the_defect": "most", "chemical_potentials_from_elements_at_0_K_eV": {"Cl": -1.37, "O": -2.73}, "in_equilibrium_with": ["the phases into which the crystal would decompose, in its place", "elemental Ge", "solid SiO₂ from the Materials Project", "solid GeCl₄ from the Materials Project"]}, "unpaired_electrons": {"+1": 0, "0": 1, "-1": 0}, "capture_of_a_carrier": {"charge_before": 0, "captures": "hole", "zero_phonon_line_eV": 4.72, "relaxation_energy_eV": 1.96, "mean_phonon_energy_meV": 61, "huang_rhys_factor": null, "classical_barrier_to_nonradiative_capture_eV": 0.96, "emission_peak_if_radiative_eV": 2.75, "emission_width_at_300_K_eV": 0.9}}, "structure": {"cell": {"a": 4.95, "c": 11.063}, "sites": [["Ge", "3a", 0.4577, 0, "1/3"], ["Si", "3b", 0.4588, 0, "5/6"], ["O", "6c", 0.1063, 0.7015, 0.2791], ["O", "6c", 0.1254, 0.7195, 0.7867]], "relaxed_in": "r²SCAN", "starting_structure": "an ordered model of a disordered alloy, made by putting other elements into a structure from the Materials Project or the Crystallography Open Database and relaxing it with the learned potential PET-OMat"}, "ground_state": {"method": "r²SCAN", "program": "our DFT code", "energy_above_hull_meV_per_atom": 41, "magnetic_order": "none"}, "notes_on_the_results": {"notes": ["Aligned by the mean electrostatic potential, HSE06's valence-band top lies 0.86 eV below r²SCAN's, and its conduction-band bottom 0.36 eV above r²SCAN's, whose gap is 5.28 eV with the supercell's settings. Unless it is said below, a deep level stays put while those edges move, so its depth changes by that edge's shift.", "The formation energies and levels are from single points in our DFT code with r²SCAN, at the same k-point, on the structures that VASP relaxed: the perfect cell's and the defect's at charges of +1, 0 and −1. The elements' energies are our DFT code's too, as the chemical potentials are. The structures, the spins, the orbitals that decide which states count and the relaxation that follows a capture are VASP's. So are r²SCAN's own gap and band edges above, and the energy by which the perfect crystal traps a carrier, which therefore compares only roughly with the energies here.", "At a charge of +1, it has 1 Si at 2.03 Å, where O had 1 Si at 1.62 Å and 1 Ge at 1.74 Å, and lies 0.4 Å off the site, and one Ge atom has moved 1.3 Å away from the defect's site. At a charge of 0, with one unpaired electron and 49% of the atoms' spin on one Ge, it has 1 Si at 2.00 Å, where O had 1 Si at 1.62 Å and 1 Ge at 1.74 Å, and lies 0.4 Å off the site, and one Ge atom has moved 1.3 Å away from the defect's site. At a charge of −1, it has 1 Si at 2.08 Å, where O had 1 Si at 1.62 Å and 1 Ge at 1.74 Å, and lies 0.3 Å off the site, and one O atom has moved 1.3 Å away from the defect's site.", "These energies put the crystal 41 meV per atom above its competing phases of other formulas, so it is taken as level with them, which narrows the chemical potentials' range or fixes them.", "At a charge of 0 the defect can capture a hole from the valence-band top, which frees 4.72 eV. The atoms then move, by 6.5 amu^½ Å in mass-weighted distance, and give 1.96 eV to phonons, so the emission peaks at 2.75 eV. Of that relaxation, 0.25 eV is the correction for the cell's size, mostly for the ions' polarisation beyond it. The motion and its forces are only those within the cell. By the forces that set off that motion, the phonons' mean energy is 61 meV, and so the Huang–Rhys factor is 32. That makes the band 0.82 eV wide at half its height in the cold, and 0.90 eV at 300 K. The two states' parabolas cross 0.96 eV up, which is the classical barrier to capture without light. Any error in HSE06's gap passes into these energies. Stiff modes rule the phonons' mean energy, and far softer ones the atoms' motion, so that Huang–Rhys factor can't be trusted. The hole is taken from its band's edge, though by this method it first traps itself in this crystal, by 0.80 eV, which would lower the zero-phonon line by as much. In our tests in GaN, this method's emission peaks were 0.15 to 0.9 eV too low.", "Cl₂ and O₂ are taken as no richer than at 1000 K and 1 bar, and all else is at 0 K. With the Fermi level less than 1.71 eV above the valence-band top its energy is below zero, so it would form until it had pushed the Fermi level back.", "Only the nearest neighbours are listed, so longer bonds may be left out. HSE06 often makes so wide a gap too narrow, by a few tenths of an eV or, in the widest, by over 2 eV, so levels may lie further from one edge or both than is given, and one just inside the true gap may be missed. The edges' error also passes into the formation energies of charged states, and of those with a shallow or localised carrier."]}, "run_times": {"this_property": ["Our DFT code, r²SCAN single point, 5 runs: from 7 s (18 atoms, 50 k-points) to 70 s (72 atoms, 1 k-point, spin-polarised) on 4 vCPUs, summing to 3.0 min.", "Our DFT code, HSE06 single point with band energies (18 atoms, 36 k-points, bands at 1 k-point): 31 s on 16 vCPUs (AMD EPYC).", "Our DFT code, r²SCAN single point with band energies (18 atoms, 108 k-points, bands at 4 k-points): 14 s on 4 vCPUs (AMD EPYC).", "Our DFT code, r²SCAN DFPT Γ-point phonons, permittivity and Born charges with their ground state (18 atoms, 50 k-points, 50-point k-mesh for the density and further k-points of its own for the field's response): 34 s on 16 vCPUs (AMD EPYC).", "pydefect, finite-size charge corrections, 12 runs: 2 to 3 s each on 4 vCPUs (AMD EPYC), summing to 25 s.", "Its runs, timed or not, include those on the perfect crystal, and any on an element, but not those behind its hull of competing phases."]}}